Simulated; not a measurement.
{"formula": "Rb6NiSi2O8", "space_group": "P-1", "property": "Bader charges", "method": {"name": "r²SCAN+U (U = 2.4 eV on Ni), with Bader's analysis of the density", "program": "our DFT code", "known_error": "In our tests on over 100 crystals, our DFT code's and VASP's mean charges of an element differed by 0.01 e in the median, and by about 0.3 e at most, in perchlorates, where our DFT code's match a calculation with all the electrons."}, "notes": ["Sites are numbered by element in the order of the structure's list, and are given only where an element's atoms differ by 0.05 e or more.", "A Bader charge is not an oxidation state: in a salt it's usually smaller, and in an alloy it also counts how the atoms share the space.", "Our own script averages the atoms' charges, and gives any maximum of the density on a bond between two like atoms of a non-metal or metalloid to those atoms.", "The remaining notes are on the crystal's structure and ground state.", "In a compound of low-spin Fe, Co or Ni without moments, the gap in r²SCAN+U can be too wide as well as too narrow."], "values": {"mean_charges_e": {"Rb": 0.85, "Ni": 0.95, "Si": 3.27, "O": -1.57}, "charges_of_unlike_sites_e": {"O1": -1.5, "O2": -1.65, "O3": -1.5, "O4": -1.65}, "mean_basin_volumes_Å3": {"Rb": 25.9, "Ni": 13.3, "Si": 2.9, "O": 17.9}}, "structure": {"cell": {"a": 6.456, "b": 6.888, "c": 7.704, "alpha": 85.24, "beta": 87.42, "gamma": 69.64}, "sites": [["Rb", "2i", 0.2008, 0.1983, 0.5222], ["Rb", "2i", 0.2739, 0.302, 0.0441], ["Rb", "2i", 0.3434, 0.667, 0.3349], ["Ni", "1a", 0, 0, 0], ["Si", "2i", 0.216, 0.7511, 0.7732], ["O", "2i", 0.0114, 0.0371, 0.2407], ["O", "2i", 0.1709, 0.5505, 0.71], ["O", "2i", 0.237, 0.7428, 0.9891], ["O", "2i", 0.4273, 0.7853, 0.6715]], "relaxed_in": "r²SCAN+U (U = 2.4 eV on Ni)", "starting_structure": "a guess, made by putting other elements into another crystal's structure, and relaxing or resizing it with learned potentials"}, "ground_state": {"method": "r²SCAN+U", "program": "our DFT code", "energy_above_hull_meV_per_atom": 23, "magnetic_order": "none"}, "run_times": {"this_property": ["Our DFT code, r²SCAN+U single point with Bader charges (17 atoms, 140 k-points): 30 s on 16 vCPUs (Intel Xeon)."]}}